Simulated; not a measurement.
{"formula": "NaPb2InCl8", "space_group": "P2/m", "property": "orbital make-up of the electronic states", "method": {"name": "r²SCAN+rVV10, with Löwdin's projections of the states", "program": "our DFT code", "known_error": "In our tests on 61 crystals, our DFT code and VASP agreed within 0.05 eV on a centre and 1 point on a share nine times in ten, but another choice of orbitals often changes a share by 10 to 60% of itself, and typically moves a centre by 0.1 eV, or by 0.3 for an early metal's d and 0.7 for a metal's p."}, "notes": ["Our DFT code projects the states on free atoms' orbitals, made orthogonal by Löwdin's method, and our own script averages over energy, so counts and shares are approximate.", "A shell's centre is the mean energy of the middle 80% of its filled states, over all its element's atoms, and its marks are the means around their 10% and 90% points. Its count includes its share of the bonds, so a formally empty shell has one too.", "Energies are from the valence-band top, and states are counted down to −17 eV. A shell may have gaps between its marks, so its centre is a mean and needn't be a level. Weight in a distant band can pull a mark far out, and the centre too.", "The shares of the highest filled and the lowest empty state are means over any states that are degenerate with them. Those within 0.3 eV can differ, since a flatter band nearby can outweigh that state.", "The rest of the states lies in shells that aren't named, such as most elements' outer s, or in no orbital, as between the atoms. Most metals' empty p shells aren't projected on, so their neighbours' counts and shares take in part of that weight.", "These states are calculated without spin–orbit coupling, which would split In 5p and Pb 6p.", "The remaining notes are on the crystal's structure and ground state.", "Without spin–orbit coupling, the gap in r²SCAN+rVV10 of a halide of Tl or Pb is typically about 10% too narrow.", "With spin–orbit coupling a gap in r²SCAN+rVV10 is usually too narrow, so it needn't be nearer the real one than the gap without."], "values": {"filled_shells": {"Pb 6s": {"electrons_per_atom": 2.0, "centre_eV": -5.96, "lower_mark_eV": -7.7, "upper_mark_eV": -0.4}, "Pb 6p": {"electrons_per_atom": 1.2, "centre_eV": null, "lower_mark_eV": null, "upper_mark_eV": -1.9}, "In 5s": {"electrons_per_atom": 0.8, "centre_eV": -6.71, "lower_mark_eV": -14.8, "upper_mark_eV": -4.7}, "In 5p": {"electrons_per_atom": 1.4, "centre_eV": null, "lower_mark_eV": null, "upper_mark_eV": -2.7}, "Cl 3p": {"electrons_per_atom": 5.5, "centre_eV": -1.91, "lower_mark_eV": -3.7, "upper_mark_eV": -0.9}}, "shares_within_0.3_eV_of_the_valence_band_top_percent": {"Cl 3p": 79, "Pb 6s": 19, "Pb 6p": 1, "the rest": 1}, "shares_within_0.3_eV_of_the_conduction_band_bottom_percent": {"In 5s": 37, "Cl 3p": 25, "Pb 6p": 25, "the rest": 12}, "shares_of_the_highest_filled_state_percent": {"Cl 3p": 80, "Pb 6s": 20, "the rest": 1}, "shares_of_the_lowest_empty_state_percent": {"In 5s": 36, "Cl 3p": 26, "Pb 6p": 24, "the rest": 13}}, "structure": {"cell": {"a": 6.276, "b": 8.246, "c": 6.565, "beta": 90.41}, "sites": [["Na", "1a", 0, 0, 0], ["Pb", "2l", 0.5, 0.2505, 0.5], ["In", "1b", 0, 0.5, 0], ["Cl", "2m", 0.2545, 0, 0.6574], ["Cl", "2n", 0.2128, 0.5, 0.6747], ["Cl", "4o", 0.2338, 0.2736, 0.1371]], "relaxed_in": "r²SCAN+rVV10", "starting_structure": "a calculated one from the Alexandria database"}, "ground_state": {"method": "r²SCAN+rVV10", "program": "our DFT code", "energy_above_hull_meV_per_atom": 55, "magnetic_order": "none"}, "notes_on_the_results": {"notes": ["Part of Pb 6p lies far down, among the s bands, which pull its lower mark down to −14.3 eV, and can pull its centre too, which comes out at −4.44 eV, so neither is given as a value.", "Part of In 5p lies far down, among the s bands, which pull its lower mark down to −14.4 eV, and can pull its centre too, which comes out at −7.65 eV, so neither is given as a value."]}, "run_times": {"this_property": ["Our DFT code, r²SCAN+rVV10 single point with density of states (12 atoms, 48 k-points, 567-point k-mesh for the density of states): 42 s on 16 vCPUs (Intel Xeon)."]}}